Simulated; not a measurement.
{"fragment": "RhCp(CO)2", "formula": "RhC7H5O2", "covered_by": "H*, 20 in the cell, or 12.7 a nm²", "abbreviations": {"Cp": "cyclopentadienyl, C5H5"}, "face": "Rh(111)", "about": "Part of a network of reactions for the thermal atomic layer deposition of Rh on itself. The slab was cut from the crystal at rev-vdW-DF2's lattice (a = 3.811 Å), and is 6.6 Å thick, with its lowest 50% of atoms held. In rev-vdW-DF2's tests of this slab with Cl, CO and an adatom, a finer k-mesh than the energies' moved an energy of adsorption by up to 0.01 eV (0.6%), a wider cell (where the site was the same) by 0.04 eV (2.1%), and more held layers by 0.06 eV (3.0%), where the percentages are of those energies' mean size. The clean slab has no moment in rev-vdW-DF2, but r²SCAN+rVV10 has a magnetic state that is 3 meV an atom lower, which isn't used.", "method": "Plane-wave PAW DFT in our DFT code. rev-vdW-DF2 made the structures and vibrations, from starts that learned potentials proposed, and r²SCAN+rVV10, optB88-vdW and RPBE are single points on those structures. optB88-vdW is close kin to rev-vdW-DF2, so their agreement shows little. RPBE has no dispersion, so it binds large fragments too weakly, to the slab and to each other. A star marks what is adsorbed. Energies are electronic, with no zero-point energy unless they say so. PET-MAD ran with D3 dispersion. The slab is Rh100, with its lowest 50 atoms held, in a cell of 1.57 nm² by 27.5 Å, with a dipole correction. Its k-mesh is 2×2 shifted for structures and 3×3 for energies, which are extrapolated from a Gaussian smearing of 0.2 eV. Each energy had a search for lower electronic states. rev-vdW-DF2's also tested for a magnet, and the other methods have spin only where it found one. In a bond or a structure the slab's atoms are marked (s) and the layer's (l), and z is from the slab's highest atom under the layer alone. Atoms count as bonded within 1.22 times the sum of their covalent radii plus 0.1 Å, and hollows of different stacking aren't told apart. Wavenumbers are with the slab held still, so by the reduced mass the stretch of a bond to one of its atoms is too low, by up to about half where that atom is much the lighter. The layer is held still too, so the stretch of a heavy atom's bond to one of its light atoms can be several times too low. The layer's copies are spectators, and whatever the equation names is added to them. Every structure has that same count, which stay whole on the slab but are arranged anew, and its energy is taken against the layer alone, as its own search arranged it, which needn't be the lowest way. What is added can squeeze the spectators into the rest of a small cell, which can cost more than on a wide face at this coverage. Only a metal atom that is added, bare or in a complex, may bond to spectators, and not if one of its ligands is their like. Any other bond to one counts as another species, and so as another step. Whether such a layer would form, or last at a process's temperature, isn't tested here.", "the_layer_alone_in_rev-vdW-DF2": {"copies_by_their_bonds": {"H to 3 Rh": 20}}, "known_errors": ["Against 9 binding energies of H, O and small molecules on Ru, Rh and Ir, derived from measurements, the mean absolute error was 0.33 eV (29% of the mean size) in rev-vdW-DF2, 0.49 (43%) in r²SCAN+rVV10, 0.33 (29%) in optB88-vdW and 0.29 (25%) in RPBE. In rev-vdW-DF2, all of them were too strong. RPBE's error is mostly that of NH₃ and two alkanes, which it binds too weakly or not at all. In rev-vdW-DF2, 7 differences between them of over 0.2 eV (0.61 on average) were 25% off, and 100% had the right sign. So rev-vdW-DF2 missed our pass mark (0.2 eV and 25%, with differences under 50% off and 85% right in sign). Trends between faces are barely tested. No measured case had a halogen, a precursor or a large ligand, or was on Mo or a compound.", "In all 26 whole reactions that were checked against tabulated enthalpies (of metal halides, carbonyls and RuO₄), all four methods put the way from the gaseous precursor to the film too far uphill, by a mean 1.6 to 1.9 eV a molecule (47% to 57% of the mean size). Their spread doesn't show this error, and how it's shared among the steps is unknown.", "That check is of clean faces. Among spectators only two values were checked, water's binding among O on Ru and CO's barrier to burning among O on Rh (with 0.44 of a layer, against the measured 0.5), and the mean absolute error was 0.18 eV (20% of the mean size) in rev-vdW-DF2, 0.33 (37%) in r²SCAN+rVV10, 0.18 (21%) in optB88-vdW and 0.27 (30%) in RPBE. These are too few for a pass.", "A lower arrangement may exist. A fragment that is no step's reactant has seldom had such a start.", "Of 161 random states and tops on covered faces, a search twice as long from another seed found one lower by over 0.1 eV for 29 (18%), by 1.12 eV at most, and only a higher one for 25. It found one for 1 of the 2 that had none.", "In 14 random cases with no spin in the narrower cells, VASP's r²SCAN+rVV10 gave the saddles' heights over their two ends within 0.008 eV of this program's on average (1.0% of their mean size), and 0.04 eV at worst."], "search": "The learned potential PET-MAD relaxed 56 starts, and then 32 changes to the lowest. The starts brought the free molecule down onto the layer or into a hole in it, or took its poses from the clean face, so a lower form may lie behind a barrier. Some were set aside, as it broke up (3 starts). Another learned potential relaxed the lowest again. DFT relaxed 4 of the proposed structures.", "reaction": "RhCp(CO)2(g) → RhCp(CO)2*", "its_energy_eV": {"covered": {"rev-vdW-DF2": -2.58, "r²SCAN+rVV10": -3.04, "optB88-vdW": -2.59, "RPBE": -0.71, "range": "2.33 eV, 104% of their mean size (0.46 eV without RPBE)", "signs": "agree"}, "clean": {"rev-vdW-DF2": -3.17, "r²SCAN+rVV10": -3.64, "optB88-vdW": -3.18, "RPBE": -1.42}}, "rise_from_the_clean_face_eV": {"rev-vdW-DF2": 0.59, "r²SCAN+rVV10": 0.61, "optB88-vdW": 0.59, "RPBE": 0.71, "range": "0.12 eV, 19% of their mean size (0.02 eV without RPBE)", "signs": "agree"}, "entrance": "PET-MAD pressed the molecule through the layer onto the slab and lifted it off in several ways, and DFT relaxed only the highest point of the lowest one or two, with the height of its centre held and springs that keep its bonds from stretching far, which can raise it. A point whose layer then moved by over 0.8 Å is passed over, so the easiest way in may be lower. It lay 3.4 Å from the slab, and at -0.43 eV against the free molecule in rev-vdW-DF2. So no clear barrier over the gas was seen, but the potential may hide one further in.", "in_rev-vdW-DF2": {"bonded": "Rh to 3 Rh; C to 1 Rh (×2)", "bonded_on_the_clean_face": "Rh to 3 Rh; C to 1 Rh (×2)", "bonds_to_the_slab_Å": {"Rh1–Rh(s)": [2.7, 2.7, 2.76], "C12–Rh(s)": [1.96], "C14–Rh(s)": [1.95]}, "own_bonds_Å": {"Rh1–C2": 2.27, "Rh1–C4": 2.31, "C2–C4": 1.44, "Rh1–C6": 2.33, "C4–C6": 1.43, "Rh1–C8": 2.25, "C6–C8": 1.43, "Rh1–C10": 2.25, "C2–C10": 1.42, "C8–C10": 1.44, "Rh1–C12": 2.06, "C12–O13": 1.18, "Rh1–C14": 2.06, "C14–O15": 1.18}, "bader_charge_e": -0.02, "bader_charges_e": {"Rh1": 0.44, "C2": -0.07, "C4": -0.08, "C6": -0.07, "C8": -0.08, "C10": -0.07, "C12": 0.84, "O13": -1.1, "C14": 0.84, "O15": -1.1}, "work_function_eV": {"the_layer_alone": 5.44, "with_it": 4.78}, "wavenumbers_cm-1": "44 56 58 71 92 108 126 130 227 239 262 278 310 356 382 406 443 457 518 549 559 784 801 805 813 837 893 904 990 1000 1037 1043 1106 1247 1317 1332 1399 1416 1787 1803 3127 3140 3145 3152 3162", "to_the_nearest_spectators_Å": ["C12–H(l) 2.44", "H7–H(l) 2.49", "O15–H(l) 2.67"], "structure_Å": "Rh1 0.00 0.00 2.28; C2 0.02 1.05 4.29; H3 0.92 1.56 4.64; C4 -1.03 1.66 3.53; H5 -1.08 2.70 3.22; C6 -2.01 0.65 3.26; H7 -2.94 0.79 2.70; C8 -1.54 -0.58 3.82; H9 -2.05 -1.54 3.77; C10 -0.29 -0.32 4.49; H11 0.32 -1.05 5.01; C12 2.01 0.35 2.08; O13 2.89 0.36 2.87; C14 0.49 -1.97 2.00; O15 0.75 -2.81 2.79; Rh(s) -1.09 0.77 -0.06; Rh(s) 0.26 -1.57 0.11; Rh(s) 1.64 0.77 0.20; H(l) 1.62 2.49 0.97; H(l) -3.76 2.35 0.95; H(l) 0.25 -4.65 0.92"}, "doubts": ["Some of these results are doubtful; see the notes after them."], "notes_on_the_results": {"doubts": ["On PET-MAD 7 of 64 starts of RhCp(CO)2* on the clean face broke up, so it may split as it lands. Its state is only the lowest that stayed whole."]}, "run_times": ["a search for a fragment's layers with the learned potential PET-MAD (137 atoms): 1,607 s on 16 vCPUs (AMD EPYC).", "anneals by molecular dynamics, and relaxations with a learned potential, and not DFT (120 atoms): 125 s on one shared H100.", "relaxations with a learned potential, and not DFT, 2 runs (120 to 135 atoms): 1 to 3 s each on one shared H100.", "rev-vdW-DF2 relaxation of a slab in our DFT code, 8 runs (120 to 135 atoms): 61 to 2,427 s each on 16 vCPUs (AMD EPYC, Intel Xeon).", "rev-vdW-DF2 single point on a slab in our DFT code, with a search for lower electronic states, 5 runs (120 to 135 atoms): 51 to 1,189 s each on 16 vCPUs (AMD EPYC).", "a search for a fragment's poses with the learned potential PET-MAD (115 atoms): 945 s on 16 vCPUs (AMD EPYC).", "a search for a fragment's poses among spectators with the learned potential PET-MAD, 2 runs (135 atoms): 938 to 998 s each on 16 vCPUs (AMD EPYC).", "r²SCAN+rVV10 single point on a slab in our DFT code, with a search for lower electronic states, 3 runs (120 to 135 atoms): 379 to 568 s each on 16 vCPUs (AMD EPYC, Intel Xeon).", "optB88-vdW single point on a slab in our DFT code, with a search for lower electronic states, 3 runs (120 to 135 atoms): 106 to 140 s each on 16 vCPUs (AMD EPYC).", "RPBE single point on a slab in our DFT code, with a search for lower electronic states, 3 runs (120 to 135 atoms): 98 to 122 s each on 16 vCPUs (AMD EPYC).", "rev-vdW-DF2 force constants of an adsorbate by finite differences in our DFT code, 3 runs (135 atoms): 1,238 to 1,419 s each on 16 vCPUs (AMD EPYC).", "rev-vdW-DF2 relaxation with a molecule's height held in our DFT code, with the learned potential PET-MAD choosing the steps, 2 runs (135 atoms): 385 to 420 s each on 16 vCPUs (AMD EPYC)."]}